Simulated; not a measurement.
{"formula": "La2PtGe3", "space_group": "Fmmm", "property": "relaxed structure and formation energy", "method": {"name": "r²SCAN", "program": "dft", "known_error": "On alloys and other crystals with few anions or none in our tests, it missed measured formation enthalpies by 0.05 eV per atom and volumes by 1.5% on average. Its competing phases and elements may have used any of our builds. Put on one zero, their energies agreed within 0.13 meV per atom in nine of ten, but about one magnetic run in fifty ended in another state."}, "notes": ["A learned potential took the relaxation's first steps, and DFT finished it. No distortion of lower symmetry was looked for, except any that an order of spins or orbitals brings, so the crystal may be unstable against one.", "The values with spin–orbit coupling rest on a further run, with no atom moved. All the others leave it out.", "The hull is built from a list of measured and predicted phases of these elements, in the same method. Most of those were relaxed by a learned potential and then loosely by DFT, which in a few left the potential's cell as it was.", "In our tests the cohesive energies of 22 transition metals missed by 0.4 eV per atom on average, and a compound carries its elements' errors in proportion.", "The states at the Fermi level are averaged over about 0.1 eV.", "A label such as La1 counts that element's sites, in the structure's order.", "The formation energy is relative to double hcp La, fcc Pt and diamond Ge.", "Our list of phases has no other structure of this formula, so none was compared."], "values": {"formation_energy_eV_per_atom": -1.054, "energy_above_hull_meV_per_atom": 0, "cohesive_energy_eV_per_atom": 5.25, "band_gap_eV": 0.0, "states_at_fermi_level_per_eV_per_atom": 0.53, "unenhanced_sommerfeld_coefficient_mJ_per_K2_per_mol_of_atoms": 1.26, "density_g_per_cm3": 8.22, "volume_Å3_per_atom": 23.26, "magnetic_order": "none", "formation_energy_with_spin_orbit_eV_per_atom": -1.047, "band_gap_with_spin_orbit_eV": 0.0, "states_at_fermi_level_with_spin_orbit_per_eV_per_atom": 0.52, "dimensions_of_bonding": 3, "is_polar": false, "nearest_neighbours_Å": {"Pt–Ge": 2.45, "La–Ge": 3.3, "La–Pt": 3.31}, "neighbours": {"La1": "8 Ge at 3.30 Å and 4 Pt at 3.31 Å", "La2": "2 Pt at 3.31 Å and 10 Ge (4 at 3.31 and 6 at 3.32 Å)", "Pt": "3 Ge at 2.45 Å and 6 La at 3.31 Å", "Ge1": "1 Pt at 2.45 Å, 2 Ge at 2.49 Å and 6 La (4 at 3.30 and 2 at 3.32 Å)", "Ge2": "1 Pt at 2.45 Å, 2 Ge at 2.49 Å and 6 La (2 at 3.30, 2 at 3.31 and 2 at 3.32 Å)"}, "lowest_mixture_of_other_formulas": [{"formula": "La3Pt2Ge4", "space_group": "C2/m", "share_of_atoms": 0.6, "formation_energy_eV_per_atom": -1.111, "structure_is_by_analogy": true}, {"formula": "La3Ge5", "space_group": "Fdd2", "share_of_atoms": 0.267, "formation_energy_eV_per_atom": -0.855, "structure_is_from": "the Materials Project"}, {"formula": "LaPtGe2", "space_group": "Cmcm", "share_of_atoms": 0.133, "formation_energy_eV_per_atom": -1.011, "structure_is_by_analogy": true}], "energy_above_that_mixture_meV_per_atom": -24}, "structure": {"cell": {"a": 8.565, "b": 8.814, "c": 14.794}, "sites": [["La", "8f", 0.25, 0.25, 0.25], ["La", "8h", 0, 0.2489, 0], ["Pt", "8i", 0, 0, 0.3339], ["Ge", "8i", 0, 0, 0.1683], ["Ge", "16n", 0.2484, 0, 0.4159]], "relaxed_in": "r²SCAN", "before_relaxation": {"source": "a calculated one from the Alexandria database", "space_group": "Fmmm", "cell": {"a": 8.629, "b": 8.747, "c": 14.919}, "sites": [["La", "8f", 0.25, 0.25, 0.25], ["La", "8h", 0, 0.2489, 0], ["Pt", "8i", 0, 0, 0.3335], ["Ge", "8i", 0, 0, 0.1681], ["Ge", "16n", 0.2483, 0, 0.416]]}}, "notes_on_the_results": {"notes": ["The relaxed crystal is itself among the listed phases, one from Alexandria.", "No lower state came from starting with parallel or opposed spins."]}, "run_times": {"relaxation_and_ground_state": ["The learned potential PET-MAD, first guess at the structure, which DFT may not use (12 atoms): 12 s on 4 vCPUs (Intel Xeon).", "r²SCAN single point, 6 runs (12 atoms): from 12 s (128 k-points, light settings) to 29 s (128 k-points, spin-polarised, light settings) on 4 vCPUs, summing to 2.0 min.", "r²SCAN single point, 5 runs: from 13 s (12 atoms, 128 k-points, spin-polarised, light settings) to 28 s (24 atoms, 64 k-points, spin-polarised, light settings) on 16 vCPUs (AMD EPYC), summing to 92 s.", "r²SCAN relaxation (12 atoms, 147 k-points, 5 steps): 15 s on 16 vCPUs (Intel Xeon).", "r²SCAN single point with band energies (12 atoms, 192 k-points, bands at 160 k-points): 21 s on 16 vCPUs (AMD EPYC).", "r²SCAN single point with density of states (12 atoms, 75 k-points, 600-point k-mesh for the density of states): 12 s on 16 vCPUs (AMD EPYC).", "r²SCAN+SOC single point with density of states (12 atoms, 75 k-points, 600-point k-mesh for the density of states): 38 s on 16 vCPUs (AMD EPYC).", "Together these used 56 vCPU-minutes."]}}